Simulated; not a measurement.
{"formula": "Tl4CaU3O12", "space_group": "Im-3m", "property": "band gap", "method": {"name": "HSE06, without phonons or spin–orbit coupling, but for the values that name the coupling", "program": "dft", "known_error": "In our three tests on gaps that end in an empty f level, HSE06 without spin–orbit coupling lay 0 to 1.1 eV above the measured optical gap."}, "notes": ["Whether the gap is direct is left open, since the calculated cell is nearly 4 copies of a smaller one, whose bands it folds together.", "The change that spin–orbit coupling makes to the gap is from HSE06 made self-consistent with it."], "structure": {"cell": {"a": 8.67}, "sites": [["Tl", "8c", 0.25, 0.25, 0.25], ["Ca", "2a", 0, 0, 0], ["U", "6b", 0, 0.5, 0.5], ["O", "12d", 0.25, 0, 0.5], ["O", "12e", 0.2751, 0, 0]], "relaxed_in": "r²SCAN", "starting_structure": "a calculated one from the Alexandria database"}, "values": {"band_gap_eV": 3.08, "gap_type": null, "least_direct_gap_eV": null, "band_gap_with_spin_orbit_eV": 2.69}, "ground_state": {"method": "r²SCAN", "program": "dft", "energy_above_hull_meV_per_atom": 7, "band_gap_eV": 1.83, "band_gap_with_spin_orbit_eV": 1.48, "magnetic_order": "none"}, "run_times": {"this_property": ["HSE06 single point with band energies, 2 runs (20 atoms, 3×3×3 k-mesh): 53 s (bands at 1 k-point) and 97 s (bands at 3 k-points) on 16 vCPUs.", "HSE06+SOC single point with band energies (20 atoms, 3×3×3 k-mesh, bands at 1 k-point): 4.6 min on 32 vCPUs (Intel Xeon).", "Together these used 3.1 vCPU-hours."]}}